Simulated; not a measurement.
{"step": "Si2H6* → 2 SiH3*", "covered_by": "O*, 13 in the cell, or 13.4 a nm²", "face": "CsCl-type RuSi(110)", "about": "Part of a network of reactions for the thermal atomic layer deposition of RuSi on itself. The slab was cut from the crystal at rev-vdW-DF2's lattice (a = 2.931 Å), and is 6.3 Å thick, with its lowest 50% of atoms held and Ru and Si outermost. In rev-vdW-DF2 it had the lowest surface energy of 8 endings of 5 low-index faces that aren't polar, each in its smallest cell, at chemical potentials midway between those of the film's equilibria with its two neighbouring solids. In rev-vdW-DF2's tests of this slab with Cl, CO and an adatom, a finer k-mesh than the energies' moved an energy of adsorption by up to 0.03 eV (1.5%), a wider cell (where the site was the same) by 0.02 eV (1.1%), and more held layers by 0.04 eV (2.2%), where the percentages are of those energies' mean size. The film is taken to be this form of the crystal, though it may grow in another, or be amorphous.", "method": "Plane-wave PAW DFT in our DFT code. rev-vdW-DF2 made the structures and vibrations, from starts that learned potentials proposed, and r²SCAN+rVV10, optB88-vdW and RPBE are single points on those structures. optB88-vdW is close kin to rev-vdW-DF2, so their agreement shows little. RPBE has no dispersion, so it binds large fragments too weakly, to the slab and to each other. A star marks what is adsorbed. Energies are electronic, with no zero-point energy unless they say so. PET-MAD ran with D3 dispersion. The slab is Ru32Si32, with its lowest 32 atoms held, in a cell of 0.97 nm² by 25 Å, with a dipole correction. Its k-mesh is 2×2 shifted for structures and 3×3 for energies, which are extrapolated from a Gaussian smearing of 0.2 eV. Each energy had a search for lower electronic states. rev-vdW-DF2's also tested for a magnet, and the other methods have spin only where it found one. In a bond or a structure the slab's atoms are marked (s) and the layer's (l), and z is from the slab's highest atom under the layer alone. Atoms count as bonded within 1.22 times the sum of their covalent radii plus 0.1 Å, and hollows of different stacking aren't told apart. Wavenumbers are with the slab held still, so by the reduced mass the stretch of a bond to one of its atoms is too low, by up to about half where that atom is much the lighter. The layer is held still too, so the stretch of a heavy atom's bond to one of its light atoms can be several times too low. The layer's copies are spectators, and whatever the equation names is added to them. Every structure has that same count, which stay whole on the slab but are arranged anew, and its energy is taken against the layer alone, as its own search arranged it, which needn't be the lowest way. What is added can squeeze the spectators into the rest of a small cell, which can cost more than on a wide face at this coverage. Only a metal atom that is added, bare or in a complex, may bond to spectators, and not if one of its ligands is their like. Any other bond to one counts as another species, and so as another step. Whether such a layer would form, or last at a process's temperature, isn't tested here. Each reactant and product is at its lowest found, in a cell of its own with the whole layer. But Si2H6* was sought by landing the free molecule, so a lower form may lie behind a barrier. A path may pass through such a form, and the values still count from the given one.", "the_layer_alone_in_rev-vdW-DF2": {"copies_by_their_bonds": {"O to 2 Ru and 1 Si": 5, "O to 2 Si": 5, "O to 1 Ru and 2 Si": 2, "O to 1 Ru and 1 Si": 1}, "copies_under_a_slab_atom": 1, "it_rebuilds_the_face": "It moves atoms of the slab by up to about 1.5 Å."}, "search": "The learned potential PET-MAD began 36 scans and 80 guesses with the bonds half made, tried tops in 64 further arrangements of the spectators, and refined the lowest.", "known_errors": ["Against 15 barriers of small molecules on Ru, Rh, Ir and NiAl, derived from measurements (three are those of functionals that match molecular beams, one of them RPBE), the mean absolute error was 0.41 eV (46% of the mean size) in rev-vdW-DF2, 0.50 (55%) in r²SCAN+rVV10, 0.35 (39%) in optB88-vdW and 0.16 (18%) in RPBE. On average rev-vdW-DF2 put the 7 from the gas 0.56 eV (77%) too low, the 5 splittings on the surface 0.29 eV (31%) too low and the 3 recombinations 0.28 eV (22%) too high. In rev-vdW-DF2, 29 differences between them of over 0.2 eV (0.87 on average) were 58% off, and 86% had the right sign. So rev-vdW-DF2 missed our pass mark (0.2 eV and 25%, with differences under 50% off and 85% right in sign). RPBE met it. Trends between faces are barely tested. No measured case had a halogen, a precursor or a large ligand, or was on Mo or a silicide.", "That check is of clean faces. Among spectators only two values were checked, water's binding among O on Ru and CO's barrier to burning among O on Rh (with 0.44 of a layer, against the measured 0.5), and the mean absolute error was 0.18 eV (20% of the mean size) in rev-vdW-DF2, 0.33 (37%) in r²SCAN+rVV10, 0.18 (21%) in optB88-vdW and 0.27 (30%) in RPBE. These are too few for a pass.", "A lower arrangement may exist. A fragment that is no step's reactant has seldom had such a start.", "Of 161 random states and tops on covered faces, a search twice as long from another seed found one lower by over 0.1 eV for 29 (18%), by 1.12 eV at most, and only a higher one for 25. It found one for 1 of the 2 that had none.", "In 14 random cases with no spin in the narrower cells, VASP's r²SCAN+rVV10 gave the saddles' heights over their two ends within 0.008 eV of this program's on average (1.0% of their mean size), and 0.04 eV at worst."], "outcome": "Its barrier is unknown, which doesn't show that the step is slow. At the top that was found, a spectator had reacted or been pushed off, or an atom of the slab had left its site. That may mean that the layer leaves it no room or reacts with it, or only that the search failed.", "reaction_energy_eV": {"covered": {"r²SCAN+rVV10": -0.19, "optB88-vdW": -0.15, "RPBE": 0.27, "signs": "differ"}}, "notes": ["Si2H6* is bound differently on the clean face (Si to 2 Ru (×2); H to 1 Ru (×2)), so the two faces' values are of unlike states."], "doubts": ["Some of these results are doubtful; see the notes after them."], "notes_on_the_results": {"doubts": ["Si2H6*, with the layer, moves an atom of the slab by about 1.53 Å, so it doesn't simply lie on the face as that was cut.", "On PET-MAD 36 of 112 starts of Si2H6* broke up, so it may split where it reaches the slab, as most of those starts put it in a ready hole in the layer. Its state is only the lowest that stayed whole.", "On PET-MAD 32 of 40 starts of Si2H6* on the clean face broke up, so it may split as it lands. Its state is only the lowest that stayed whole.", "SiH3*, with the layer, moves an atom of the slab by about 2.04 Å, so it doesn't simply lie on the face as that was cut."]}, "run_times": ["a search for a fragment's layers with the learned potential PET-MAD (84 atoms): 2,364 s on 16 vCPUs (AMD EPYC).", "anneals by molecular dynamics, and relaxations with a learned potential, and not DFT (77 atoms): 100 s on one shared H100.", "relaxations with a learned potential, and not DFT (77 atoms): 2 s on one shared H100.", "rev-vdW-DF2 relaxation of a slab in our DFT code, 4 runs (77 atoms): 63 to 96 s each on 16 vCPUs (AMD EPYC).", "rev-vdW-DF2 single point on a slab in our DFT code, with a search for lower electronic states, 4 runs (77 to 85 atoms): 57 to 746 s each on 16 vCPUs (AMD EPYC, Intel Xeon).", "a search for a fragment's poses with the learned potential PET-MAD (72 atoms): 243 s on 16 vCPUs (AMD EPYC).", "a search for a step's saddles with the learned potential PET-MAD, 2 runs (72 to 85 atoms): 1,078 to 2,231 s each on 16 vCPUs (AMD EPYC).", "a search for a fragment's poses among spectators with the learned potential PET-MAD (85 atoms): 1,003 s on 16 vCPUs (AMD EPYC).", "rev-vdW-DF2 search for a saddle and its ends in our DFT code, with the learned potential PET-MAD choosing the steps (85 atoms): 1,141 s on 16 vCPUs (Intel Xeon).", "r²SCAN+rVV10 single point on a slab in our DFT code, with a search for lower electronic states, 2 runs (77 to 85 atoms): 88 to 197 s each on 16 vCPUs (AMD EPYC, Intel Xeon).", "optB88-vdW single point on a slab in our DFT code, with a search for lower electronic states, 2 runs (77 to 85 atoms): 39 to 47 s each on 16 vCPUs (AMD EPYC, Intel Xeon).", "RPBE single point on a slab in our DFT code, with a search for lower electronic states, 2 runs (77 to 85 atoms): 25 to 43 s each on 16 vCPUs (AMD EPYC).", "rev-vdW-DF2 relaxation of a held top in our DFT code, with the learned potential PET-MAD choosing the steps (85 atoms): 207 s on 16 vCPUs (Intel Xeon).", "rev-vdW-DF2 force constants of an adsorbate by finite differences in our DFT code, 2 runs (85 atoms): 258 to 595 s each on 16 vCPUs (AMD EPYC, Intel Xeon)."]}